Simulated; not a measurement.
{"formula": "Cs3Tb3PuS8", "space_group": "R-3m", "property": "Bader charges", "method": {"name": "r²SCAN+rVV10, with Bader's analysis of the density", "program": "our DFT code", "known_error": "In our tests on ten compounds of lanthanides with 4f in the core, our DFT code's charge on the lanthanide was 0.03 to 0.08 e higher than VASP's, and no other element's differed by more."}, "notes": ["Sites are numbered by element in the order of the structure's list, and are given only where an element's atoms differ by 0.05 e or more.", "A Bader charge is not an oxidation state: in a salt it's usually smaller, and in an alloy it also counts how the atoms share the space.", "Our own script averages the atoms' charges, and gives any maximum of the density on a bond between two like atoms of a non-metal or metalloid to those atoms.", "The values leave out spin–orbit coupling.", "The remaining notes are on the crystal's structure and ground state.", "Tb is calculated as trivalent, with its 4f electrons held in the core, so their moment and levels are left out. Its PAW file is pslibrary's, regenerated with an added f projector that was set by agreement with VASP.", "A partly filled 5f shell has several states in r²SCAN, and a calculation can end in one that is up to 0.1 eV per atom above the lowest, with another gap and another ranking of the magnetic orders.", "r²SCAN puts the filled 5f levels of plutonium too high and the empty ones too low, so the real gap may be much wider than r²SCAN's.", "The ground state's values with spin–orbit coupling are our DFT code's without it, plus the changes that VASP finds in r²SCAN, since our DFT code can't add it with our PAW files that hold 4f electrons in the core.", "r²SCAN+rVV10 can choose the wrong magnetic order, or give one to a crystal that really has none."], "caution": "The crystal's structure or ground state is in some doubt; see the notes after the results.", "structure": {"cell": {"a": 8.066, "c": 24.4}, "sites": [["Cs", "9d", 0.5, 0, 0.5], ["Tb", "9e", 0.5, 0, 0], ["Pu", "3a", 0, 0, 0], ["S", "6c", 0, 0, 0.2727], ["S", "18h", 0.1636, 0.8364, 0.0596]], "relaxed_in": "r²SCAN+rVV10", "starting_structure": "a calculated one from the Alexandria database"}, "values": {"mean_charges_e": {"Cs": 0.81, "Tb": 1.96, "Pu": 1.98, "S": -1.29}, "charges_of_unlike_sites_e": {"S1": -1.37, "S2": -1.26}, "mean_basin_volumes_Å3": {"Cs": 36.4, "Tb": 16.3, "Pu": 18.8, "S": 32.8}}, "ground_state": {"method": "r²SCAN+rVV10", "program": "our DFT code", "energy_above_hull_meV_per_atom": 9, "magnetic_order_without_4f_moments": "ferromagnetic", "kind_of_order_is_decided_in_this_method": false}, "notes_on_the_results": {"notes": ["The basins leave out 4% of the cell, where the density is under 0.001 electrons per bohr³.", "The remaining notes are on the crystal's structure and ground state.", "The ground state's moments on plutonium are the spins alone, without the orbital moments that spin–orbit coupling brings. The real moments on plutonium, and their order, may be quite different, or they may vanish.", "The magnetic order is undecided, since the lowest states are too close to rank with confidence.", "The gap depends on the order: in r²SCAN+rVV10 and on the same k-points, another state, with opposed spins and no net moment, has a gap that is 0.13 eV wider."]}, "run_times": {"this_property": ["Our DFT code, r²SCAN+rVV10 single point with Bader charges (30 atoms, 50 k-points, spin-polarised): 4.3 min on 16 vCPUs (Intel Xeon)."]}}